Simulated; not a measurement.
{"formula": "Tb4RhCd", "space_group": "F-43m", "property": "optical response and colour of a metal", "method": {"name": "r²SCAN", "program": "our DFT code", "known_error": "In our tests on 21 metals, its reflectance near 633 nm missed the measured one by 4 percentage points in the median, but by 19 to 28 in copper, TiN and AuAl₂, and in an earlier test by 38 in VN."}, "notes": ["The spectrum is that of independent particles, without local fields or spin–orbit coupling. The free electrons' damping isn't calculated, but taken as 0.1 eV. The transitions between bands are smeared by 0.1 eV, and their lifetimes, which would smooth peaks and dips, are left out.", "A reflectance is a flat surface's at normal incidence, and the colour is that of its mirror reflection in daylight. They and ε are means over polarisations. The film is free-standing and has that mean ε, and the sunlight is AM1.5G. The sphere is far smaller than the wavelength, and a value for a range is a mean over photon energy. The dip is the lowest clear local minimum from 390 to 750 nm, and its place is only rough.", "The 4f electrons of Tb are held in the core, so every transition from or to them is missing.", "The lowest plasmon is taken as the first energy at which ε₁ rises through zero with an ε₂ under 2, or under 5 if that zero is sharp. The strongest peak of energy loss can lie far higher. Over 8 eV ε₁ often grazes zero, so the plasmon can be many eV wide, and another zero could have counted. Its energy hasn't been tested against measurement.", "The remaining notes are on the crystal's structure and ground state.", "Tb is calculated as trivalent, with its 4f electrons held in the core, so their moment and levels are left out. Its PAW file is pslibrary's, regenerated with an added f projector that was set by agreement with VASP."], "structure": {"cell": {"a": 13.58}, "sites": [["Tb", "16e", 0.0992, 0.0992, 0.0992], ["Tb", "24f", 0.3132, 0, 0], ["Tb", "24g", 0.5603, 0.25, 0.25], ["Rh", "16e", 0.8922, 0.8922, 0.8922], ["Cd", "16e", 0.3303, 0.3303, 0.3303]], "relaxed_in": "r²SCAN", "starting_structure": "a calculated one from the Materials Project"}, "values": {"unscreened_plasma_energy_of_free_electrons_eV": 1.67, "lowest_plasmon_eV": 12.15, "interband_onset_eV": null, "reflectance_percent": {"450 nm": 58, "550 nm": 55, "633 nm": 51, "650 nm": 51}, "permittivity_at_633_nm": {"ε1": 2.1, "ε2": 19}, "dip_in_reflectance": {"wavelength_nm": 610, "reflectance_percent": 50}, "interband_ε2": {"0.5 eV": 75, "0.75 eV": 48, "1 eV": 40, "1.25 eV": 36, "1.5 eV": 20, "2 eV": 19, "3 eV": 13, "5 eV": 5.5}, "colour_CIELAB": {"L*": 79, "a*": -3, "b*": -3, "C*": 5}, "sunlight_absorbed_by_an_opaque_piece_percent": 42, "daylight_through_a_10_nm_film_percent": 21, "absorption_of_a_small_sphere_in_water_um2_per_um3": {"400 to 700 nm": 15, "700 to 1350 nm": 5.7}, "mean_interband_ε2_from_800_to_2500_nm": 42}, "ground_state": {"method": "r²SCAN", "program": "our DFT code", "energy_above_hull_meV_per_atom": 0, "magnetic_order_without_4f_moments": "none"}, "notes_on_the_results": {"notes": ["The mean ε₁ first rises through zero at 0.76 eV, but with an ε₂ of 48 that is too damped to count as a plasmon. The lowest zero that is sharp, or has little loss, is the plasmon at 12.15 eV.", "Up to 8 eV, the mean ε₂ of the transitions between bands has a local peak of 6.4 at 5.8 eV. It is already over 1 at 0.3 eV, the lowest energy that is looked at, so no onset is given. A clear window, in which it stays under 1 just above the plasmon, is looked for only where the plasmon lies under 5 eV.", "The absorption of a small sphere of it in water has no strong, clear peak between 0.5 and 5 eV, but rises to 94 μm² per μm³ by 5 eV. The sphere's plasmon needs ε₁ near −3.5 and a small ε₂."]}, "run_times": {"this_property": ["Our DFT code, r²SCAN single point with independent-particle optics (24 atoms, 5×5×5 k-mesh, 436 bands, k·p interpolation between the k-points): 4.0 min on 4 vCPUs (AMD EPYC)."]}}